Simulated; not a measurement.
{"formula": "LiGdPt4", "space_group": "F-43m", "property": "electric field gradients and quadrupole couplings", "method": {"name": "r²SCAN", "program": "dft", "known_error": "These runs use the DFT code's usual PAW data, as the ground state did."}, "notes": ["The gradients are for atoms at rest. Vzz is the tensor's principal value of largest size.", "Spin–orbit coupling is left out, which can move the gradients at and beside Gd and Pt. In our tests it moved some heavy elements' by next to nothing, and Bi's in Bi₂Se₃ by over half.", "We haven't compared a gradient at Pt with measurement, so the known error doesn't cover it.", "The gradients are those of the magnetic state, whose order, uneven filling of the orbitals or slight distortion can give a site a gradient or an asymmetry that the structure's symmetry forbids. Where it makes a site's atoms differ, the largest is given.", "The remaining notes are on the crystal's structure and ground state.", "r²SCAN can choose the wrong magnetic order in a metal."], "values": {"sites": {"Li": {"Vzz_1e21_V_per_m2": 0.0}, "Gd": {"Vzz_1e21_V_per_m2": 0.0}, "Pt": {"Vzz_1e21_V_per_m2": -24.8, "asymmetry": 0.0, "Vzz_axis": "along ⟨111⟩"}}}, "structure": {"cell": {"a": 7.53}, "sites": [["Li", "4a", 0, 0, 0], ["Gd", "4c", 0.25, 0.25, 0.25], ["Pt", "16e", 0.6255, 0.6255, 0.6255]], "relaxed_in": "r²SCAN", "starting_structure": "a calculated one from the Open Quantum Materials Database"}, "ground_state": {"method": "r²SCAN", "program": "dft", "energy_above_hull_meV_per_atom": 0, "magnetic_order": "ferromagnetic"}, "notes_on_the_results": {"notes": ["Among the atoms of Pt, Vzz lies along 4 different directions.", "By Löwdin's projections in the DFT code, Pt's d orbitals hold 9.01 electrons, and dxy + dx²−y² − (dxz + dyz)/2 − dz² is +0.17, with z along the axis of Vzz. These counts move charge from anions to cations, so they compare only between sites with like neighbours, and to about 0.03 electron. A positive imbalance makes Vzz more positive, but uneven p orbitals, which aren't counted, often outweigh it.", "The gradient at Pt is what is left of large parts that cancel."]}, "run_times": {"this_property": ["r²SCAN single point with electric field gradients (6 atoms, 16×16×16 k-mesh, spin-polarised): 3.5 min on 4 vCPUs (Intel Xeon).", "r²SCAN single point with electric field gradients on a coarser k-mesh as a check (6 atoms, 12×12×12 k-mesh, spin-polarised): 86 s on 4 vCPUs (Intel Xeon).", "r²SCAN single point (6 atoms, 1,024 k-points, spin-polarised): 86 s on 4 vCPUs (Intel Xeon).", "Together these used 25 vCPU-minutes."]}}